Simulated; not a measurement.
{"formula": "InNbOCl4", "space_group": "C2", "property": "band gap", "method": {"name": "HSE06, without phonons or spin–orbit coupling, but for the values that name the coupling", "program": "dft", "known_error": "We have no test on such crystals, and in our tests on other compounds of early transition metals HSE06 was usually wider than the measured gap, mostly an edge of absorption, by 0.4 to 1.0 eV."}, "notes": ["Coordinates of k are in the reciprocal axes of the conventional cell."], "values": {"band_gap_eV": 1.8, "gap_type": "indirect", "valence_top_at": "zone-boundary point k = (0, 0, 0.5)", "conduction_bottom_at": "zone-boundary point k = (0.5, 0.5, 0)", "least_direct_gap_eV": 2.14, "least_direct_gap_at": "zone-boundary point k = (0, 0, 0.5)", "band_gap_with_spin_orbit_eV": 1.79}, "structure": {"cell": {"a": 12.034, "b": 3.962, "c": 7.314, "beta": 108.58}, "sites": [["In", "2a", 0, 0, 0], ["Nb", "2b", 0, 0.4936, 0.5], ["O", "2b", 0, 0.0482, 0.5], ["Cl", "4c", 0.1424, 0.5586, 0.337], ["Cl", "4c", 0.149, 0.5604, 0.8075]], "relaxed_in": "r²SCAN+rVV10", "starting_structure": "a calculated one from the Alexandria database"}, "ground_state": {"method": "r²SCAN+rVV10", "program": "dft", "energy_above_hull_meV_per_atom": 66, "band_gap_eV": 1.26, "magnetic_order": "none"}, "notes_on_the_results": {"notes": ["The gap with spin–orbit coupling is HSE06's, less the 0.01 eV that the coupling takes from the gap in r²SCAN on this structure."]}, "run_times": {"this_property": ["HSE06 single point with band energies (7 atoms, 108 k-points, bands at 6 k-points): 30 s on 16 vCPUs (Intel Xeon).", "r²SCAN single point, 2 runs (7 atoms): 11 s (72 k-points) and 20 s (240 k-points) on 4 vCPUs (Intel Xeon).", "r²SCAN single point with band energies, 2 runs (7 atoms, 72 k-points): 19 s (bands at 38 k-points) and 34 s (bands at 138 k-points) on 4 vCPUs (Intel Xeon).", "r²SCAN+SOC single point with band energies (7 atoms, 72 k-points, with a search for the band edges over many further k-points): 25 s on 16 vCPUs (Intel Xeon).", "Together these used 20 vCPU-minutes.", "Of these, the runs added for a study of the band edges with spin–orbit coupling (methods run: r²SCAN, r²SCAN+SOC) used 12 vCPU-minutes.", "A calculation may also rest on runs that weren't added for it."]}}